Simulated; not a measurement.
{"formula": "Pd3CrO6", "space_group": "Cmmm", "property": "magnetic moments under pressure", "method": {"name": "r²SCAN, from cells of slightly less and more volume with the shape and atoms relaxed, at 0 K", "program": "dft", "known_error": "In our tests of r²SCAN on three strongly magnetic metals, the net moment's fall with pressure was within 12% of the measured one in two of them, but three times too small in YFe₂, and in 29 crystals whose d ln m/d ln V was 1 or more, another meta-GGA found no magnetic order in half, and typically differed by a factor of two in the rest."}, "notes": ["The remaining notes are on the crystal's structure and ground state.", "Without a U, r²SCAN can turn an insulating oxide or halide with moments into a metal.", "r²SCAN can give a metal moments that are too large, or that the real one lacks, and can choose the wrong order."], "caution": "Some of these results are doubtful; see the notes after them.", "structure": {"cell": {"a": 7.207, "b": 9.905, "c": 3.09}, "sites": [["Pd", "2a", 0, 0, 0], ["Pd", "4f", 0.25, 0.25, 0.5], ["Cr", "2b", 0.5, 0, 0], ["O", "4j", 0, 0.3689, 0.5], ["O", "8p", 0.212, 0.1236, 0]], "relaxed_in": "r²SCAN", "starting_structure": "a calculated one from the Alexandria database"}, "values": {"log_moment_slope_with_log_volume": 0.59, "hydrostatic_bulk_modulus_GPa": 197}, "ground_state": {"method": "r²SCAN", "program": "dft", "energy_above_hull_meV_per_atom": 132, "magnetic_order": "antiferromagnetic"}, "notes_on_the_results": {"notes": ["With 2% less and more volume (steps of 0.02 in ln V), and the shape and atoms relaxed, in the same magnetic order, the pressure changes by +4.14 and −3.75 GPa, which is a bulk modulus of 197 GPa. Each 1% of volume changes a by 0.43%, b by 0.26% and c by 0.31%.", "The integral of the spin density's size, which is 0.40 μB per atom, changes by −1.16% when squeezed and by +1.20% when stretched, so d ln m/d ln V is 0.59.", "A small strain leads to a lower energy, so the structure may be unstable, and these results are for it with its symmetry kept.", "The remaining notes are on the crystal's structure and ground state.", "In its magnetic order, a distortion shifts atoms by up to 0.04 Å, which is averaged out in the structure that is given."]}, "run_times": {"this_property": ["r²SCAN relaxation in a fixed cell, 6 runs (20 atoms, 384 k-points, spin-polarised): from 34 s (1 step) to 75 s (5 steps) on 16 vCPUs (AMD EPYC), summing to 5.2 min."]}}